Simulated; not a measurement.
{"formula": "TiV2Se4S2", "space_group": "P3m1", "property": "band gap", "method": {"name": "HSE06, without phonons or spin–orbit coupling", "program": "dft", "known_error": "In our tests on 44 magnetic insulators of 3d metals, HSE06 missed the measured gap, mostly an edge of absorption, by 0.7 eV on average, and was usually too wide."}, "notes": ["The least direct gap is taken within one spin.", "HSE06 can open a false gap in a magnetic chalcogenide, pnictide or intermetallic compound of V, Cr, Fe, Co or Ni that is really a metal, or make a real gap far too wide: in one of our tests three times the measured one.", "The remaining notes are on the crystal's structure and ground state.", "r²SCAN+rVV10 can give a metal moments that are too large, or that the real one lacks, and can choose the wrong order."], "caution": "The crystal's structure or ground state is in some doubt; see the notes after the results.", "values": {"band_gap_eV": 0.22, "gap_type": "between opposite spins", "valence_top_at": "Γ", "conduction_bottom_at": "M", "least_direct_gap_eV": 0.88, "least_direct_gap_at": "H"}, "structure": {"cell": {"a": 3.333, "c": 19.4}, "sites": [["Ti", "1a", 0, 0, 0], ["V", "1a", 0, 0, 0.3478], ["V", "1b", "1/3", "2/3", 0.6776], ["Se", "1a", 0, 0, 0.5962], ["Se", "1a", 0, 0, 0.7592], ["Se", "1b", "1/3", "2/3", 0.2663], ["Se", "1b", "1/3", "2/3", 0.4293], ["S", "1b", "1/3", "2/3", 0.077], ["S", "1b", "1/3", "2/3", 0.9226]], "relaxed_in": "r²SCAN+rVV10", "starting_structure": "a calculated one from the Alexandria database"}, "ground_state": {"method": "r²SCAN+rVV10", "program": "dft", "energy_above_hull_meV_per_atom": 84, "band_gap_eV": 0.0, "magnetic_order": "ferromagnetic", "kind_of_order_is_decided_in_this_method": false}, "notes_on_the_results": {"notes": ["The valence top is in the majority spin, and the conduction bottom in the other.", "The remaining notes are on the crystal's structure and ground state.", "The magnetic order is undecided, since the lowest states are too close to rank with confidence.", "The ground state's bands, in r²SCAN+rVV10, touch or overlap only slightly, and that functional can close a real gap."]}, "run_times": {"this_property": ["HSE06 single point with band energies, 2 runs (9 atoms, 144 k-points, spin-polarised): 2.2 min (bands at 3 k-points) and 2.2 min (bands at 7 k-points) on 16 vCPUs (AMD EPYC).", "HSE06 single point with band energies (9 atoms, 144 k-points, bands at 7 k-points, spin-polarised): 1.7 min on 32 vCPUs (AMD EPYC).", "PBEsol+U single point (9 atoms, 25 k-points, spin-polarised): 10 s on 4 vCPUs (AMD EPYC).", "PBEsol+U search for the lowest filling of the orbitals (9 atoms, 25 k-points, spin-polarised, light settings): 2.9 min on 4 vCPUs (AMD EPYC).", "PBEsol+U single point (9 atoms, 25 k-points, spin-polarised): 9 s on 4 vCPUs (AMD EPYC).", "Together these used 2.3 vCPU-hours."]}}